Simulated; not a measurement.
{"formula": "La3CoPt", "space_group": "P2_1/c", "property": "orbital make-up of the electronic states", "method": {"name": "r²SCAN, with Löwdin's projections of the states", "program": "our DFT code", "known_error": "In our tests on 61 crystals, our DFT code and VASP agreed within 0.05 eV on a centre and 1 point on a share nine times in ten, but another choice of orbitals often changes a share by 10 to 60% of itself, and typically moves a centre by 0.1 eV, or by 0.3 for an early metal's d and 0.7 for a metal's p."}, "notes": ["Our DFT code projects the states on free atoms' orbitals, made orthogonal by Löwdin's method, and our own script averages over energy, so counts and shares are approximate.", "A shell's centre is the mean energy of the middle 80% of its filled states, over all its element's atoms, and its marks are the means around their 10% and 90% points. Its count includes its share of the bonds, so a formally empty shell has one too.", "Energies are from the Fermi level, and states are counted down to −12 eV, or −17 for La 5d. A shell may have gaps between its marks, so its centre is a mean and needn't be a level. Weight in a distant band can pull a mark far out, and the centre too.", "Densities of states are of both spins, and are converged to about 5%, except beside narrow peaks and in dips. Those at the Fermi level are averaged over about 0.1 eV, so beside a steep edge they take in its tail.", "The rest of the states lies in shells that aren't named, such as most elements' outer s, or in no orbital, as between the atoms. Most metals' empty p shells aren't projected on, so their neighbours' counts and shares take in part of that weight.", "The d shell of La is wide enough to take in part of the neighbours' states, so its weight in the filled states and at the Fermi level can be too high.", "The f shell of La is empty in the free atom, so its count is mixed in from other states, and its weight in the filled states and at the Fermi level depends much on the projection.", "These states are calculated without spin–orbit coupling, which would split Pt 5d.", "The remaining notes are on the crystal's structure and ground state.", "r²SCAN puts the magnetic metals Cr, Fe and Co too low in energy beside many of their compounds, so one that has been made can seem unstable, most of all where that element is among its competing phases."], "values": {"filled_shells": {"La 5d": {"electrons_per_atom": 2.3, "centre_eV": -1.92, "lower_mark_eV": -4.0, "upper_mark_eV": -0.3}, "La 4f": {"electrons_per_atom": 0.2, "centre_eV": -1.67, "lower_mark_eV": -3.6, "upper_mark_eV": -0.2}, "Co 3d": {"electrons_per_atom": 7.9, "centre_eV": -1.6, "lower_mark_eV": -2.5, "upper_mark_eV": -0.8}, "Pt 5d": {"electrons_per_atom": 8.9, "centre_eV": -3.49, "lower_mark_eV": -3.9, "upper_mark_eV": -2.6}}, "states_at_the_fermi_level_per_eV_per_atom": 0.75, "mean_states_per_eV_per_atom_in_ranges_from_the_fermi_level": {"−1.5 to 0 eV": 1.0, "−0.3 to 0 eV": 0.74, "0 to 0.3 eV": 0.77, "0 to 1.5 eV": 1.08}, "shares_at_the_fermi_level_percent": {"La 5d": 60, "Co 3d": 11, "La 4f": 7, "Pt 5d": 3, "the rest": 18}, "states_at_the_fermi_level_per_eV_per_atom_of_its_element": {"La 5d": 0.76, "La 4f": 0.086, "Co 3d": 0.43, "Pt 5d": 0.13}}, "structure": {"cell": {"a": 7.361, "b": 7.195, "c": 11.28, "beta": 118.33}, "sites": [["La", "4e", 0.0906, 0.1844, 0.2437], ["La", "4e", 0.2981, 0.5269, 0.0763], ["La", "4e", 0.3281, 0.0151, 0.0544], ["Co", "4e", 0.0128, 0.1901, 0.9532], ["Pt", "4e", 0.322, 0.694, 0.8151]], "relaxed_in": "r²SCAN", "starting_structure": "a calculated one from the Alexandria database"}, "ground_state": {"method": "r²SCAN", "program": "our DFT code", "energy_above_hull_meV_per_atom": 95, "magnetic_order": "none"}, "notes_on_the_results": {"notes": ["Within 1.5 eV of the Fermi level the density of states, per eV and atom and averaged over about 0.1 eV, is highest (2.00) at the lower end of that range. Within 1.5 eV of the Fermi level it is lowest (0.67) at −0.20 eV."]}, "run_times": {"this_property": ["Our DFT code, r²SCAN single point with density of states (20 atoms, 100 k-points, 567-point k-mesh for the density of states): 3.4 min on 16 vCPUs (Intel Xeon)."]}}